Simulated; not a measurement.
{"formula": "Cu2CdGeS4", "space_group": "Pmn2_1", "property": "relaxed structure and ground state", "method": {"name": "LDA", "program": "dft", "in_general": "The crystal is relaxed with density functional theory in a plane-wave PAW code, using LDA, the local density approximation, with spin. DFT starts from a learned potential's guess (PET-MAD or PET-OMat) where that lies near the starting structure, and from the starting structure too where the guess goes far. A few collinear magnetic orders are tried wherever a moment survives, and the relaxation keeps the starting symmetry unless such an order lowers it. All this is at 0 K, for perfectly ordered crystals, without zero-point energy, spin–orbit coupling, a Hubbard U or long-range dispersion forces.", "caveats": ["Its PAW files were made for PBE, and in tests two programs' LDA formation energies typically differed by 0.01 eV per atom, and by 0.02 in oxides."]}, "values": {"volume_Å3_per_atom": 18.73, "density_g_per_cm3": 4.88, "formation_energy_eV_per_atom": -0.458, "band_gap_eV": 0.49, "least_direct_gap_eV": 0.49, "magnetic_order": "none"}, "structure": {"cell": {"a": 7.548, "b": 6.423, "c": 6.182}, "sites": [["Cu", "4b", 0.249, 0.171, 0], ["Cd", "2a", 0, 0.3429, 0.4988], ["Ge", "2a", 0, 0.6761, 0.9956], ["S", "2a", 0, 0.3388, 0.9019], ["S", "2a", 0, 0.7054, 0.3575], ["S", "4b", 0.2334, 0.8475, 0.861]], "relaxed_in": "LDA", "starting_structure": "a measured one from the Crystallography Open Database", "before_relaxation": {"space_group": "Pmn2_1", "cell": {"a": 7.692, "b": 6.555, "c": 6.299}, "sites": [["Cu", "4b", 0.248, 0.176, 0], ["Cd", "2a", 0, 0.348, 0.495], ["Ge", "2a", 0, 0.679, 0.99], ["S", "2a", 0, 0.351, 0.894], ["S", "2a", 0, 0.699, 0.338], ["S", "4b", 0.226, 0.844, 0.859]]}}, "measured": ["Measured at an unlisted temperature: a = 7.692 Å, b = 6.555 Å and c = 6.299 Å (Parthé et al., Acta Crystallographica B 25, 1164, 1969; COD 2107119). The relaxed volume is 5.6% smaller. In the measured cell, the relaxed fractional coordinates put every atom within 0.10 Å of its measured place."], "notes_on_the_results": {"notes": ["Relaxed Cu₂CdGeS₄: space group Pmn2_1, 16 atoms in the primitive cell, 18.73 Å³ per atom, 4.88 g/cm³", "Neighbours: Cu has 4 S (1 at 2.23, 1 at 2.24 and 2 at 2.25 Å) [CuS₄ tetrahedron, angles 103 to 116°]. Cd has 4 S (2 at 2.49 and 2 at 2.50 Å) [CdS₄ tetrahedron]. Ge has 4 S (3 at 2.24 and 1 at 2.25 Å) [GeS₄ tetrahedron, angles 104 to 112°]. S1 has 1 Ge at 2.24 Å, 2 Cu at 2.25 Å and 1 Cd at 2.49 Å. S2 has 2 Cu at 2.23 Å, 1 Ge at 2.25 Å and 1 Cd at 2.49 Å. S3 has 1 Ge at 2.24 Å, 2 Cu at 2.24 and 2.25 Å and 1 Cd at 2.50 Å. The shortest Cu–Cd distance is 3.65 Å, Cu–Ge 3.69 Å, Cd–Ge 3.74 Å and Cu–Cu 3.76 Å.", "Formation energy: −0.458 eV per atom, from fcc Cu (space group Fm-3m), hcp Cd (space group P6_3/mmc), Ge (space group Fd-3m) and orthorhombic S₈ (space group Fddd).", "Magnetism: no moments survive from a start with parallel spins.", "Band gap (LDA): 0.49 eV, direct, at Γ."]}, "run_times": {"this_calculation": ["LDA single point, 3 runs (16 atoms): from 13 s (36 k-points, spin-polarised) to 25 s (192 k-points) on 4 vCPUs (AMD EPYC), summing to 56 s.", "LDA relaxation (16 atoms, 72 k-points, 5 steps): 23 s on 4 vCPUs (AMD EPYC).", "LDA single point with band energies (16 atoms, 72 k-points, bands at 95 k-points): 20 s on 16 vCPUs (Intel Xeon).", "LDA single point with band energies (16 atoms, 72 k-points, bands at 4 k-points): 18 s on 4 vCPUs (AMD EPYC).", "Together these used 12 vCPU-minutes."]}}